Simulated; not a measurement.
{"formula": "Co23B6", "space_group": "Fm-3m", "property": "magnetic moments under pressure", "method": {"name": "r²SCAN, from cells of slightly less and more volume with the shape and atoms relaxed, at 0 K", "program": "dft", "known_error": "In our tests of r²SCAN on three strongly magnetic metals, the net moment's fall with pressure was within 12% of the measured one in two of them, but three times too small in YFe₂, and in 29 crystals whose d ln m/d ln V was 1 or more, another meta-GGA found no magnetic order in half, and typically differed by a factor of two in the rest."}, "notes": ["The remaining notes are on the crystal's structure and ground state.", "r²SCAN puts the magnetic metals Cr, Fe and Co too low in energy beside many of their compounds, so one that has been made can seem unstable, most of all where that element is among its competing phases.", "r²SCAN can give a metal moments that are too large, or that the real one lacks, and can choose the wrong order."], "caution": "Some of these results are doubtful; see the notes after them.", "values": {"log_moment_slope_with_log_volume": 0.88, "hydrostatic_bulk_modulus_GPa": 235}, "structure": {"cell": {"a": 10.373}, "sites": [["Co", "4a", 0, 0, 0], ["Co", "8c", 0.25, 0.25, 0.25], ["Co", "32f", 0.3798, 0.3798, 0.3798], ["Co", "48h", 0, 0.1706, 0.1706], ["B", "24e", 0.2759, 0, 0]], "relaxed_in": "r²SCAN", "starting_structure": "a measured one from the Crystallography Open Database"}, "ground_state": {"method": "r²SCAN", "program": "dft", "energy_above_hull_meV_per_atom": 34, "magnetic_order": "ferromagnetic"}, "notes_on_the_results": {"notes": ["With 2% less and more volume (steps of 0.02 in ln V), and the shape and atoms relaxed, in the same magnetic order, the pressure changes by +4.88 and −4.51 GPa, which is a bulk modulus of 235 GPa.", "The integral of the spin density's size, which is 1.40 μB per atom, changes by −1.86% when squeezed and by +1.65% when stretched, so d ln m/d ln V is 0.88. The net moment changes by −0.647 and +0.547 μB per formula unit.", "Its elastic constants didn't settle whether the structure is mechanically stable, and these results are for it with its symmetry kept."]}, "run_times": {"this_property": ["r²SCAN relaxation in a fixed cell, 3 runs (29 atoms, 7×7×7 k-mesh, spin-polarised): from 82 s (3 steps) to 3.4 min (5 steps) on 16 vCPUs (AMD EPYC), summing to 7.0 min."]}}